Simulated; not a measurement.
{"formula": "Mg2Cd3TeS4", "space_group": "I-4m2", "property": "point defect", "of": {"defect": "Cd vacancy", "site": ["Cd", "4e", 0, 0, 0.1875]}, "method": {"name": "r²SCAN+rVV10 supercell at one k-point, searched from several starting structures in PBEsol, corrected for its size, and set against HSE06's band edges", "program": "VASP 6.6.1, with our DFT code for the band edges and the permittivity, and pydefect 0.10.1 for the correction", "known_error": "This sort of defect wasn't checked systematically, but donors' levels deeper than 0.1 eV were 0.4 eV from measured ones on average, and anion vacancies' 0.6 eV, and localised holes were up to 0.8 eV too deep; formation energies were 0.5 eV off for Schottky and Frenkel pairs, nearly all in halides, and a like calculation of neutral oxygen vacancies was 0.8 eV off."}, "notes": ["Charges from +2 to −2 were calculated, in a supercell of 90 atoms whose images lie 12.6 Å apart. There, at one mean-value k-point, away from Γ, VASP relaxed 29 defect structures with PBEsol, and then, with r²SCAN+rVV10, the best at each charge that the defect held. A relaxation stops, often at its first step in the second functional, once it is predicted to gain under 4 meV more in the first or 8 meV in the second, and that gain is counted. One that runs out of steps may have up to 50 meV left. The size correction (after Kumagai and Oba) uses a static permittivity of 8.2 to 8.3 by axis. Of two sites it is on the one that is lowest at a charge of −2, by 0.57 eV in PBEsol. Its other charges were started only there, and on another site its levels may differ.", "At a charge of 0 or above, the vacancy's holes can bond the anions around it in many ways. So further starting structures brought those anions together, or moved one towards the empty site. The most promising new structures, if any, were also relaxed in r²SCAN+rVV10, and count where it finds them clearly lower. A still lower one isn't ruled out.", "Only the nearest neighbours are listed, so longer bonds may be left out.", "The remaining notes are on the crystal's structure and ground state.", "The gap in r²SCAN+rVV10 is typically 20 to 30% too narrow, by our tests."], "caution": "Some of these results are doubtful; see the notes after them.", "values": {"host_band_gap_eV": 1.77, "stable_charges": [0, -1, -2], "further_charges_may_be_stable": true, "transition_levels": [{"charges": "0/-1", "above_valence_band_eV": null, "below_conduction_band_eV": null}, {"charges": "-1/-2", "above_valence_band_eV": 1.27, "below_conduction_band_eV": 0.5, "kind": "hole localised at the defect"}], "formation_energy_with_fermi_level_at_valence_band_top_eV": {"+2": 1.95, "0": null, "-1": 1.82, "-2": 3.09}, "formation_energy_with_fermi_level_in_mid_gap_eV": 0.93, "growth_for_these_energies": {"favours_the_defect": "most", "chemical_potentials_from_elements_at_0_K_eV": {"Cd": -1.03}, "in_equilibrium_with": ["the phases into which the crystal would decompose, in its place", "elemental Te", "solid CdTe from the Materials Project"]}, "opposite_growth": {"chemical_potentials_from_elements_at_0_K_eV": {"Cd": 0.0}, "in_equilibrium_with": ["the phases into which the crystal would decompose, in its place", "elemental Cd"], "adds_to_formation_energy_eV": 1.03}, "unpaired_electrons": {"-1": 1, "-2": 0}, "capture_of_a_carrier": {"charge_before": -1, "captures": "electron", "zero_phonon_line_eV": 0.5, "relaxation_energy_eV": 0.31, "mean_phonon_energy_meV": 23, "huang_rhys_factor": 13.7, "classical_barrier_to_nonradiative_capture_eV": 0.03, "emission_peak_if_radiative_eV": null, "emission_width_at_300_K_eV": null}}, "structure": {"cell": {"a": 4.211, "c": 28.906}, "sites": [["Mg", "4e", 0, 0, 0.4066], ["Cd", "2a", 0, 0, 0], ["Cd", "4e", 0, 0, 0.1875], ["Te", "2c", 0, 0.5, 0.25], ["S", "4f", 0, 0.5, 0.0495], ["S", "4f", 0, 0.5, 0.6375]], "relaxed_in": "r²SCAN+rVV10", "starting_structure": "a calculated one, made by putting other elements into a structure from the Materials Project or the Crystallography Open Database and relaxing it with the learned potential PET-OMat"}, "ground_state": {"method": "r²SCAN+rVV10", "program": "our DFT code", "energy_above_hull_meV_per_atom": 51, "magnetic_order": "none"}, "notes_on_the_results": {"notes": ["Aligned by the mean electrostatic potential, HSE06's valence-band top lies 0.26 eV below r²SCAN+rVV10's, and its conduction-band bottom 0.18 eV above r²SCAN+rVV10's, whose gap is 1.32 eV with the supercell's settings. These values leave out spin–orbit coupling, which narrows the ground state's gap by 0.09 eV. Unless it is said below, a deep level stays put while those edges move, so its depth changes by that edge's shift.", "The level (0/−1) isn't given: a further hole may well be held like the one before it, but this method can't show how deeply. At the level (−1/−2) the hole is localised on a pair of Te that were 3.58 Å apart. Its energy is taken from the orbital that it empties, in the distorted cell with that orbital filled, since r²SCAN would spread it out, and moves with the valence-band top from r²SCAN to HSE06. It isn't known whether the defect can turn positive.", "At a charge of −2, its 2 nearest S (at first 2.55 Å away) move about 0.05 Å inwards, and its 2 nearest Te (at first 2.77 Å away) move about 0.35 Å inwards. At a charge of −1 the defect has the localised hole. It is shared by two Te, which close from 3.58 to 3.38 Å and hold 32% of its orbital each.", "At a charge of +2 it or the atoms near it can rearrange, but the best such structure that was found misses being stable by 0.24 eV where it comes nearest: one Te atom nearby moves 3.2 Å, into the empty site, and then has 2 S at 2.64 Å and 1 Te at 2.90 Å.", "These energies put the crystal 51 meV per atom above its competing phases of other formulas, so it is taken as level with them, which narrows the chemical potentials' range or fixes them.", "At a charge of −1 the defect can capture an electron from the conduction-band bottom, which frees 0.50 eV. The atoms then move, by 3.4 amu^½ Å in mass-weighted distance, and give 0.31 eV to phonons, so the emission peaks at 0.19 eV. Of that relaxation, 0.09 eV is the correction for the cell's size, mostly for the ions' polarisation beyond it. The motion and its forces are only those within the cell. By the forces that set off that motion, the phonons' mean energy is 23 meV, and so the Huang–Rhys factor is 14. That makes the band 0.20 eV wide at half its height in the cold, and 0.31 eV at 300 K. The two states' parabolas cross 0.03 eV up, which is the classical barrier to capture without light. Any error in HSE06's gap passes into these energies. Stiff modes rule the phonons' mean energy, so the Huang–Rhys factor is a lower bound. By these energies so much of what the capture frees goes to phonons that it would hardly give light, so its peak and width are only for information. In our tests in GaN, this method's emission peaks were 0.15 to 0.9 eV too low.", "These further numbers aren't settled. A state at a charge of 0 isn't counted, since this method can't put a further, loosely held hole on the same footing as the trapped first one. If it is counted, then by r²SCAN+rVV10's own states, at +2, +1, 0, −1 and −2, without the trapped one, (0/−1) lies 0.45 eV above the valence-band top.", "These numbers aren't settled, and are only for information. With the Fermi level at the valence-band top, the formation energy came out at 1.71 eV or less at a charge of 0. A bound isn't a run's energy, but that of the next charge with a weakly bound carrier added.", "With the Fermi level less than 0.23 eV below the conduction-band bottom its energy is below zero, so it would form until it had pushed the Fermi level back. No growth is in equilibrium with so unstable a crystal. Its own atoms' chemical potentials are on average 0.05 eV higher than those that are used, and one element's may be many times that, which would shift the formation energies, but not the levels."]}, "run_times": {"this_property": ["Our DFT code, r²SCAN single point, 2 runs (10 atoms): 8 s (49 k-points) and 33 s (243 k-points) on 4 vCPUs (Intel Xeon).", "Our DFT code, r²SCAN single point with band energies, 2 runs (10 atoms, 49 k-points): 5 s (bands at 8 k-points) and 15 s (bands at 34 k-points) on 4 vCPUs (AMD EPYC).", "Our DFT code, HSE06 single point with band energies (10 atoms, 81 k-points, bands at 1 k-point): 97 s on 16 vCPUs (AMD EPYC).", "Our DFT code, r²SCAN single point with band energies (10 atoms, 81 k-points, bands at 4 k-points): 11 s on 4 vCPUs (AMD EPYC).", "Our DFT code, r²SCAN DFPT Γ-point phonons, permittivity and Born charges with their ground state (10 atoms, 81 k-points, 200-point k-mesh for the density and further k-points of its own for the field's response): 67 s on 16 vCPUs (AMD EPYC).", "pydefect, finite-size charge corrections, 34 runs: 2 to 6 s each on 4 vCPUs (AMD EPYC), summing to 95 s.", "Its runs, timed or not, include those on the perfect crystal, and any on an element, but not those behind its hull of competing phases."]}}